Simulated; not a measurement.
{"material": "amorphous Hf₇₈Ba₂₂ oxide", "nominal_atomic_percent": {"Ba": 7.91, "Hf": 28.06, "O": 64.03}, "how_its_cells_were_made": "The learned potential PET-MAD-S 1.6 cooled 6 melts of about 100 atoms (starting temperature 4400 to 4500 K) at 97 to 99 K/ps, with its pressure corrected to DFT's, to 45% of their starting temperature, and then to 300 K in a few ps. VASP, in r²SCAN+rVV10 without spin, then relaxed each glass's atoms and volume at 0 K. Springs kept the hot anions from pairing. So fast a quench leaves more disorder than a real glass has, and the composition may really crystallise or unmix.", "cell": "Number 1 of 6. One cell's values scatter about the glass's.", "atoms_in_the_cell": {"Ba": 8, "Hf": 28, "O": 64}, "structure": {"method": "A learned potential's quench, last relaxed in r²SCAN+rVV10 by our DFT code.", "cubic_cell_side_angstrom": 11.259, "positions_angstrom": {"Ba": [[5.51, 11.15, 1.95], [1.29, 10.0, 3.68], [9.93, 0.35, 6.55], [4.99, 4.38, 10.59], [9.1, 3.99, 0.84], [1.52, 2.41, 1.76], [1.8, 5.61, 5.93], [8.83, 4.18, 8.11]], "Hf": [[6.98, 1.23, 10.18], [7.91, 7.47, 7.12], [3.0, 10.04, 6.7], [3.71, 7.85, 0.86], [7.24, 7.78, 2.07], [1.14, 1.91, 9.61], [1.57, 1.66, 6.32], [9.46, 10.5, 9.76], [11.2, 8.11, 8.04], [10.06, 6.99, 4.68], [2.83, 7.49, 9.17], [4.78, 8.12, 4.71], [10.11, 3.22, 4.2], [3.87, 5.56, 3.09], [9.48, 0.2, 2.06], [0.85, 4.99, 10.42], [5.3, 5.57, 6.9], [0.78, 6.87, 1.84], [1.14, 10.08, 11.16], [9.42, 7.24, 10.64], [7.29, 5.46, 4.4], [7.15, 2.11, 4.63], [4.0, 2.06, 4.26], [4.41, 2.24, 7.35], [6.22, 10.64, 7.35], [8.09, 9.97, 4.25], [4.02, 0.09, 9.91], [6.35, 8.5, 10.24]], "O": [[8.12, 3.79, 3.56], [5.6, 1.72, 5.83], [6.02, 6.22, 3.02], [8.36, 9.53, 2.16], [3.22, 0.75, 3.08], [1.85, 8.95, 8.16], [2.01, 6.1, 3.23], [2.09, 6.74, 10.99], [0.05, 10.93, 1.37], [6.35, 7.07, 5.75], [2.91, 1.31, 8.45], [10.09, 5.37, 10.15], [10.17, 6.94, 1.12], [6.39, 8.97, 3.64], [5.66, 8.61, 0.95], [9.4, 7.11, 8.45], [6.81, 6.06, 8.13], [5.69, 2.24, 3.27], [3.39, 0.68, 5.91], [8.67, 5.88, 5.93], [2.27, 0.64, 10.97], [4.66, 7.37, 10.14], [7.75, 0.65, 3.28], [3.34, 3.66, 3.26], [0.67, 4.91, 1.13], [3.94, 8.01, 2.88], [3.71, 6.51, 7.71], [8.52, 0.51, 0.16], [5.63, 1.05, 8.49], [5.9, 10.45, 10.39], [7.47, 11.17, 5.79], [9.92, 9.65, 8.01], [2.3, 3.64, 10.01], [8.94, 2.57, 5.68], [0.52, 2.21, 4.76], [6.27, 4.22, 5.59], [4.94, 3.95, 8.07], [8.1, 0.31, 8.69], [2.89, 8.62, 5.38], [5.09, 1.5, 11.02], [8.78, 8.55, 5.51], [8.34, 9.02, 10.44], [0.37, 2.31, 7.77], [7.5, 6.89, 0.14], [8.5, 6.78, 3.33], [11.21, 7.86, 3.37], [1.06, 6.41, 8.71], [0.02, 7.48, 6.21], [0.03, 0.13, 9.83], [10.75, 5.06, 4.37], [11.15, 3.01, 10.62], [1.74, 8.67, 1.37], [4.3, 10.14, 8.26], [5.09, 9.77, 5.92], [4.18, 6.09, 5.07], [10.98, 8.77, 10.29], [6.84, 8.91, 8.14], [3.03, 3.12, 6.05], [1.16, 10.94, 6.33], [7.45, 3.11, 10.17], [9.96, 10.73, 3.94], [3.12, 9.48, 10.63], [10.13, 2.14, 2.46], [4.08, 5.9, 1.16]]}}, "density": {"method": "The volume that VASP's r²SCAN+rVV10 gave after the learned potential's quench.", "known_error": "It was 4% from the measured density (root mean square) in 45 oxide glasses and dense films.", "g_per_cm3": 8.29}, "thermal_conductivity": {"method": "Calculated by the harmonic theory of Allen and Feldman, in r²SCAN+rVV10 without spin, by our plane-wave PAW DFT code. That relaxed the cell's atoms again at its volume, to 0.003 eV/Å, and found its force constants by perturbation theory, at 500 eV and Γ. They were interpolated to 4×4×4 wavevectors, with the long-ranged forces of the Born charges. A mode's diffusivity sums its couplings to the others by the heat flux, and we gave that sum's delta function a Gaussian's standard deviation of 1 meV, which is four spacings of the lower half of the modes. The modes have Bose–Einstein statistics, and the structure is frozen at every temperature. Anharmonicity, the long free paths of sound waves, any electrons' heat and a film's interfaces are left out.", "known_error": "It usually reads low, and it failed its check on films. For about 55 bulk oxide glasses at room temperature, it gave a median 0.8 of the measured value, and 0.65 to 1.1 for eight in ten. About a quarter of those were measured as diffusivities, which we multiplied by our own heat capacities. For 19 oxide and nitride films the median was 0.8 too, but that range was 0.5 to 1.6, and it predicted the changes between one laboratory's films no better than assuming none. In–Zn and In–Ga–Zn oxides read 0.45 to 0.75, and no oxide of Hf or Zr could be checked. Other temperatures are nearly unchecked, and the cold values can be much lower still, as Si₃N₄'s was at 100 K.", "at_300_k_w_per_m_k": 0.672, "along_x_y_and_z_at_300_k_w_per_m_k": [0.716, 0.627, 0.675], "by_temperature_w_per_m_k": {"100 K": 0.366, "150 K": 0.481, "200 K": 0.567, "250 K": 0.628, "300 K": 0.672, "400 K": 0.727, "500 K": 0.757, "600 K": 0.775}}, "dielectric_response": {"method": "Perturbation theory in r²SCAN+rVV10 by our DFT code, on a shifted 2×2×2 mesh, with the ions' part from the harmonic modes at Γ. One soft mode can dominate that part in a cell.", "known_error": "These weren't themselves checked against measurements. In 356 oxide cells both constants were a median 2% above those of a method in VASP, whose static constant erred by about 25% against measured oxides. That one was 1.6 to 1.8 times too high for five of nine films with much La or Zr, and only 0.4 to 0.6 of the four highest measured constants, those of Nb₂O₅, SrTa₂O₆, LaLuO₃ and a bismuth borate.", "electronic_dielectric_constant": 4.0, "static_dielectric_constant": 17.0, "mean_born_charges_e": {"Ba": 2.81, "Hf": 4.77, "O": -2.44}}, "run_times": ["r²SCAN+rVV10 relaxation, perturbation theory with a field and Allen–Feldman sums in our DFT code (100 atoms): 831 s on 16 vCPUs (AMD EPYC)."]}